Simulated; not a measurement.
{"formula": "TeSe5", "space_group": "C2", "property": "surface energy and band edges", "of": {"face": "(1 1 1)", "terminations": ["half a plane of Se, with Se at 0.32 Å, Se at 1.35 Å, Se at 1.71 Å and Se at 2.14 Å beneath it as cut", "half a plane of Se, with Te at 0.23 Å beneath it as cut"]}, "method": {"name": "r²SCAN+rVV10 on a slab, with HSE06 for the band edges that are marked so", "program": "dft", "known_error": "We haven't tested such a face's values against measurement."}, "notes": ["Layers, chains or molecules can stay where the learned potential left them, with forces under the limit, so the outer atoms' moves are unsure.", "The cut leaves half of one plane on each side, and a face that ends in a whole plane can have very different values.", "The cut breaks 2.1 Se–Se (2.38 to 2.41 Å) bonds per nm², for the two new faces together.", "The slab's two sides differ, so its energy and stress are their means, and any pair of numbers is in the order of the terminations.", "The slab is bare and stoichiometric. A learned potential (PET-OMat) chose its cut and starting positions, from which r²SCAN+rVV10 relaxed it, with its middle held. A reconstruction may have been missed.", "The values leave out spin–orbit coupling.", "The remaining notes are on the crystal's structure and ground state.", "Without spin–orbit coupling, a narrow gap in r²SCAN+rVV10 of a compound of Sb, Te, Hg or Tl can be too wide as well as too narrow."], "caution": "Some of these results are doubtful; see the notes after them.", "values": {"mean_surface_energy_J_per_m2": 0.27, "ionisation_energy_eV": null, "electron_affinity_eV": null, "mean_tensile_surface_stress_averaged_over_directions_N_per_m": 0.3, "outer_atoms_move_out_from_slab_middle_A": [{"Se": 0.02}, {"Se": 0.09}]}, "structure": {"cell": {"a": 7.542, "b": 4.278, "c": 10.382, "beta": 90.66}, "sites": [["Te", "2a", 0, 0, 0], ["Se", "2b", 0, 0.9516, 0.5], ["Se", "4c", 0.1146, 0.6126, 0.3391], ["Se", "4c", 0.1149, 0.6164, 0.824]], "relaxed_in": "r²SCAN+rVV10", "starting_structure": "a calculated one, made by putting other elements into a structure from the Materials Project or the Crystallography Open Database and relaxing it with the learned potential PET-OMat", "slab": {"atoms": 84, "thickness_A": 24.5, "surface_cell": {"a": 8.67, "b": 11.23, "gamma": 100.3}}}, "ground_state": {"method": "r²SCAN+rVV10", "program": "dft", "energy_above_hull_meV_per_atom": 1, "magnetic_order": "none"}, "notes_on_the_results": {"notes": ["Once relaxed, the slab seems to have an electric field inside, which tilts its levels from one face to the other. So its levels are unreliable, and aren't given as values.", "Relaxing forms new Se–Se bonds of 2.32 Å in place of severed ones.", "It moves Se atoms by up to 1.3 Å, so the values are of a face that has rearranged, and may no longer end as it was cut.", "Another cut of this face gives 0.26 J/m², as the mean of its two sides.", "The remaining notes are on the crystal's structure and ground state.", "The crystal's relaxation began in space group P1 with 6 atoms in the primitive cell, and ended within 0.03 Å of the higher symmetry of space group C2."]}, "run_times": {"this_property": ["The learned potential PET-OMat, first guess at the structure, which DFT may not use (6 atoms): 11 s on 4 vCPUs (AMD EPYC).", "The learned potential PET-OMat, screening and relaxations of candidate slabs, 4 runs (at most 128 atoms): from 57 s (1 face) to 2.9 min (13 faces) on 16 vCPUs, summing to 6.5 min.", "r²SCAN+rVV10 single point, 27 runs: from 14 s (24 atoms, 10 k-points, cell with vacuum) to 6.8 min (84 atoms, 35 k-points, cell with vacuum) on 16 vCPUs (AMD EPYC), summing to 43 min.", "r²SCAN+rVV10 single point, 5 runs: from 11 s (6 atoms, 70 k-points) to 36 s (24 atoms, 6 k-points, cell with vacuum) on 4 vCPUs (AMD EPYC), summing to 97 s.", "r²SCAN+rVV10 relaxation in a fixed cell, 10 runs (cell with vacuum): from 23 s (24 atoms, 8 k-points, 4 steps) to 5.0 min (84 atoms, 6 k-points, 7 steps) on 16 vCPUs (AMD EPYC), summing to 19 min.", "r²SCAN+rVV10 single point with band energies, 5 runs (cell with vacuum): from 65 s (36 atoms, 10 k-points, bands at 26 k-points) to 5.9 min (84 atoms, 12 k-points, bands at 17 k-points) on 16 vCPUs (AMD EPYC), summing to 19 min.", "r²SCAN+rVV10 single point with band energies, 2 runs (6 atoms, bands at 1 k-point): 11 s (96 k-points) and 13 s (50 k-points) on 4 vCPUs (AMD EPYC).", "HSE06 single point with band energies (6 atoms, 96 k-points, bands at 6 k-points): 34 s on 16 vCPUs (AMD EPYC).", "HSE06 single point (24 atoms, 6 k-points, cell with vacuum): 11 min on 16 vCPUs (AMD EPYC).", "HSE06 single point, 4 runs (4 k-points, cell with vacuum): from 46 min (48 atoms) to 2.0 h (60 atoms) on 32 vCPUs (AMD EPYC), summing to 5.4 h.", "Together these used 201 vCPU-hours.", "These runs were for 6 cuts of its faces together."]}}